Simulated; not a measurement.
{"formula": "CsY10C4I18", "space_group": "P-1", "property": "magnetic ground state among collinear orders", "method": {"name": "r²SCAN+rVV10", "program": "dft", "known_error": "On insulators without a U in our tests, it told rightly whether a magnet has a net moment or is an antiferromagnet in 124 of 135, missed measured ordered moments by 0.4 μB on average, and gave an order to 9 of 22 that really have none. Its competing phases and elements may have used any of our builds. Put on one zero, their energies agreed within 0.13 meV per atom in nine of ten, but about one magnetic run in fifty ended in another state."}, "notes": ["The moments are spins alone, and a site's is that within a sphere whose radius is about 0.4 of its atom's shortest bond.", "A label such as Y1 counts that element's sites, in the structure's order.", "The values leave out spin–orbit coupling."], "caution": "Some of these results are doubtful; see the notes after them.", "structure": {"cell": {"a": 11.118, "b": 11.19, "c": 11.316, "alpha": 67.02, "beta": 87.28, "gamma": 60.87}, "sites": [["Cs", "1a", 0, 0, 0], ["Y", "2i", 0.1729, 0.2772, 0.2084], ["Y", "2i", 0.2214, 0.3546, 0.4864], ["Y", "2i", 0.3921, 0.944, 0.4989], ["Y", "2i", 0.4081, 0.3949, 0.207], ["Y", "2i", 0.4627, 0.9647, 0.8246], ["C", "2i", 0.3468, 0.2217, 0.3785], ["C", "2i", 0.4236, 0.1447, 0.3017], ["I", "2i", 0.0576, 0.5269, 0.6701], ["I", "2i", 0.108, 0.0384, 0.3401], ["I", "2i", 0.1403, 0.5711, 0.9956], ["I", "2i", 0.1756, 0.0961, 0.6709], ["I", "2i", 0.2371, 0.6289, 0.3174], ["I", "2i", 0.2733, 0.1448, 0.9967], ["I", "2i", 0.3302, 0.6859, 0.6538], ["I", "2i", 0.4303, 0.7009, 0.0053], ["I", "2i", 0.4783, 0.2481, 0.6717]], "relaxed_in": "r²SCAN+rVV10", "starting_structure": "a measured one from the Crystallography Open Database"}, "values": {"magnetic_order": "antiferromagnetic", "kind_of_order_is_decided_in_this_method": true, "net_moment_μB_per_formula_unit": 0.0, "site_moments_μB": {"Y1": [0.04, -0.04], "Y3": [0.11, -0.11], "Y4": [0.04, -0.04], "C1": [0.01, -0.01], "C2": [0.01, -0.01]}, "list_of_orders": [{"order": "the ground state's order (spins opposed in none of the Y3–Y3 pairs at 8.18 Å, none at 9.00 Å and all at 11.14 Å)", "energy_meV_per_magnetic_atom": -1.7}, {"order": "spins opposed in all of the Y3–Y3 pairs at 8.18 Å, none at 9.00 Å and none at 11.14 Å", "energy_meV_per_magnetic_atom": -1.4}, {"order": "spins opposed in all of the Y3–Y3 pairs at 8.18 Å, none at 9.00 Å and all at 11.14 Å", "energy_meV_per_magnetic_atom": -1.2}, {"order": "spins opposed in none of the Y3–Y3 pairs at 8.18 Å, all at 9.00 Å and none at 11.14 Å", "energy_meV_per_magnetic_atom": -0.8}, {"order": "parallel spins", "energy_meV_per_magnetic_atom": 0}]}, "ground_state": {"method": "r²SCAN+rVV10", "program": "dft", "energy_above_hull_meV_per_atom": 0}, "notes_on_the_results": {"notes": ["By their coarse meshes of k-points, the list's energies can be several meV off.", "Spins are parallel out to 11.12 Å, and opposed in all of the Y3–Y3 pairs at 11.14 Å and in all at 11.16 Å. Each spin is spread over several atoms or lies between them. The spin density's absolute value adds up to 1.23 μB per formula unit, and the moments within atomic spheres, without their signs, to 0.43. The state that counts as parallel spins has a net moment of 1.00 μB per formula unit.", "This is the lowest state found from 20 collinear starts. The list's distances and energies, per magnetic atom, are from rougher runs with fewer k-points, on the structure relaxed from parallel spins. With the full k-points, and relaxed only where that promised a gain, this state lies 1.5 meV per magnetic atom below parallel spins. Relaxing this order promised next to no gain, so its structure is the one to which the parallel start relaxed. Most of the moment lies outside the spheres of the atoms that count as magnetic, so these energies aren't couplings between those atoms' spins. The list leaves out the starts that lost their opposed spins, or that were compared only on other k-points, and some higher states. On the structure relaxed from parallel spins, this order lies 1.5 meV per magnetic atom below them with the full k-points, and 1.4 below them with a finer mesh. The atoms that count as magnetic here are 1/5 of the Y.", "The ground state's band edges weren't searched for again with spin–orbit coupling, so its gap with that may be too wide.", "In r²SCAN+rVV10, a gap as narrow as this crystal's is often half the real one, or less."]}}